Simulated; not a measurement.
{"formula": "VAsO2Cl", "space_group": "P2_1/m", "property": "electric field gradients and quadrupole couplings", "method": {"name": "r²SCAN+U (U = 1 eV on V)", "program": "dft", "known_error": "In our tests on 74 crystals, none a known magnet or with a U, 83 quadrupole couplings lay typically 10% from the measured ones, but small ones can be far off, and in four salts with nearly degenerate d orbitals Fe's Mössbauer splittings were mostly 1.6 to 3 times too large."}, "notes": ["The gradients are for atoms at rest. Vzz is the tensor's principal value of largest size. A coupling is the size of eQVzz/h, for the isotope's tabulated quadrupole moment Q (Stone, IAEA, INDC(NDS)-0833, 2021). A site's number counts its element's sites in the structure's order.", "The gradients are those of the magnetic state, whose order, uneven filling of the orbitals or slight distortion can give a site a gradient or an asymmetry that the structure's symmetry forbids. Where it makes a site's atoms differ, the largest is given. An NQR line leaves out the hyperfine field of that order, which would split it.", "The remaining notes are on the crystal's structure and ground state.", "In our tests on oxides, the gap in r²SCAN with a U missed measured ones by 0.5 eV on average, and was about as often too wide as too narrow.", "r²SCAN+U can choose the wrong magnetic order, or give one to a crystal that really has none."], "caution": "Some of these results are doubtful; see the notes after them.", "values": {"sites": {"V": {"Vzz_1e21_V_per_m2": -1.66, "asymmetry": 0.95, "isotope": "51V", "quadrupole_coupling_size_MHz": 2.08, "highest_NQR_line_MHz": 0.403}, "As": {"Vzz_1e21_V_per_m2": -24.4, "asymmetry": 0.41, "isotope": "75As", "quadrupole_coupling_size_MHz": 183, "highest_NQR_line_MHz": 94.2}, "O1": {"Vzz_1e21_V_per_m2": -9.15, "asymmetry": 0.39, "isotope": "17O", "quadrupole_coupling_size_MHz": 5.66, "highest_NQR_line_MHz": 1.65}, "O2": {"Vzz_1e21_V_per_m2": 8.08, "asymmetry": 0.04, "isotope": "17O", "quadrupole_coupling_size_MHz": 5.0, "highest_NQR_line_MHz": 1.5}, "Cl": {"Vzz_1e21_V_per_m2": -4.31, "asymmetry": 0.28, "Vzz_axis": "at 59° to its shortest bond (to V)", "isotope": "35Cl", "quadrupole_coupling_size_MHz": 8.51, "highest_NQR_line_MHz": 4.31}}}, "structure": {"cell": {"a": 5.912, "b": 3.748, "c": 7.212, "beta": 105.56}, "sites": [["V", "2e", 0.2066, 0.25, 0.4759], ["As", "2e", 0.1486, 0.25, 0.9072], ["O", "2e", 0.9519, 0.25, 0.0718], ["O", "2e", 0.9703, 0.25, 0.6574], ["Cl", "2e", 0.5469, 0.25, 0.3231]], "relaxed_in": "r²SCAN+U (U = 1 eV on V)", "starting_structure": "a calculated one from the Open Quantum Materials Database"}, "ground_state": {"method": "r²SCAN+U", "program": "dft", "energy_above_hull_meV_per_atom": 193, "magnetic_order": "antiferromagnetic"}, "notes_on_the_results": {"notes": ["By Löwdin's projections, Cl's p orbital along the axis of Vzz holds 1.88 electrons, and the two across it 1.83 each on average. These counts move charge from anions to cations, so they compare only between sites with like neighbours, and to about 0.03 electron. In our tests an imbalance of under 0.2 electron followed the gradient poorly.", "Where the asymmetry is near 1, Vzz's sign and axis say little."]}, "run_times": {"this_property": ["r²SCAN+U single point with electric field gradients (20 atoms, 120 k-points, spin-polarised): 25 s on 16 vCPUs (Intel Xeon).", "r²SCAN+U single point (20 atoms, 120 k-points, spin-polarised): 21 s on 16 vCPUs (Intel Xeon).", "Together these used 12 vCPU-minutes."]}}